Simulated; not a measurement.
{"material": "amorphous Ge₀.₉Ta₀.₁O₂.₀₅ on GaN", "family": "amorphous insulators on GaN and silicon carbide", "design": {"channel": "GaN", "host": "Ge", "guest": "Ta", "share": 0.1, "nitrogen": 0}, "what": "one periodic stack of amorphous Ge₀.₉Ta₀.₁O₂.₀₅ and GaN(0001), with two interfaces", "formula": "Ga120Ta4Ge35H18N120O89", "method": "Quenched from the melt with the learned potential PET-MAD, and partly relaxed in r²SCAN with the channel's inner planes held. The barriers use this stack's line-up, HSE06 edges for the channel, and dielectric-dependent PBE0 edges for the vibrating glass. The channel is two mirrored halves, whose backs are capped with hydrogen and face each other across a gap.", "check_against_measurements": {"summary": "Barriers for holes were compared with 18 photoemission values from three groups, mostly of simple oxides on GaN. A change of insulator within one group's values was 0.63 eV off, against 1.03 eV for predicting no change, but among the metal oxides alone it was hardly better than predicting no change. Barriers for electrons failed the same check (1.6 eV off, no better than no change), and oxynitrides, the interface's own dipole and the other properties are unchecked.", "properties": {"barrier for holes": {"bar": "missed, with an error in a change of 0.63 eV, where 0.5 was allowed and predicting no change gives 1.03", "least_change_taken_as_resolved": "0.65 eV"}}, "failed": {"barrier for electrons": "an error in a change of 1.63 eV, against a bar of 0.50 and 1.60 for predicting no change"}}, "known_limit": "Against 12 measured cases on GaN and SiC, ten of this method's conduction edges were within about 0.8 eV, as often high as low. MgO's was about 3 eV too low, and that of an oxide of Al and Ti 1.5 eV too high. So a change in the barrier for electrons between insulators was no better than predicting none.", "caveats": ["By our own rule, a cell is partly crystallised if its cations' strongest Bragg peak is over half a perfect crystal's. Glassy ones have 0.15 to 0.4 of it, and some lie between.", "The hybrid's gaps of these glasses can miss those of real films by about 2 eV either way. Silica's is 9.9 eV against a measured 8.9 (Afanas'ev and Stesmans, 2000), and MgO's barriers on GaN are 2.3 eV for holes and 0.1 for electrons, against a measured 1.2 and 2.8 (Supardan and colleagues, 2019)."], "quench_ps": 14.4, "partly_crystallised": false, "strongest_bragg_peak_of_the_cations": 0.214, "barriers_ev": {"electrons": 1.37, "holes": 2.111}, "r2scan_gap_at_one_k_point_ev": 2.136, "largest_force_left_ev_angstrom": 0.055, "structure_from_learned_potential": {"lattice_angstrom": [[9.567, 5.524, 0.0], [-9.567, 5.524, 0.0], [0.0, 0.0, 48.219]], "sites_fractional": [["Ga", 0.0024, 0.5002, 0.581], ["Ga", 0.1673, 0.8313, 0.5832], ["Ga", 0.0018, 0.0006, 0.5811], ["Ga", 0.1654, 0.3314, 0.5817], ["Ga", 0.3324, 0.6725, 0.5797], ["Ga", 0.3356, 0.1679, 0.5803], ["Ga", 0.4993, 0.5012, 0.5806], ["Ga", 0.6611, 0.8278, 0.582], ["Ga", 0.5053, 0.0046, 0.583], ["Ga", 0.6644, 0.3377, 0.5832], ["Ga", 0.8339, 0.6678, 0.5809], ["Ga", 0.8362, 0.1652, 0.5809], ["N", 0.1628, 0.6672, 0.5674], ["N", 0.3345, 0.9983, 0.5697], ["N", 0.1662, 0.1667, 0.5681], ["N", 0.3301, 0.5013, 0.5688], ["N", 0.5012, 0.8383, 0.5677], ["N", 0.5003, 0.3363, 0.5673], ["N", 0.6651, 0.6648, 0.5681], ["N", 0.831, 0.9948, 0.5693], ["N", 0.6723, 0.1737, 0.5691], ["N", 0.8352, 0.501, 0.569], ["N", 0.004, 0.8362, 0.5683], ["N", 0.0024, 0.3333, 0.5678], ["Ga", 0.1655, 0.667, 0.5276], ["Ga", 0.3333, 0.9988, 0.5287], ["Ga", 0.1666, 0.1667, 0.5278], ["Ga", 0.3325, 0.4999, 0.528], ["Ga", 0.5005, 0.8348, 0.5278], ["Ga", 0.5007, 0.334, 0.5276], ["Ga", 0.6665, 0.6665, 0.5278], ["Ga", 0.8329, 0.9989, 0.5283], ["Ga", 0.6673, 0.1681, 0.5285], ["Ga", 0.8334, 0.4997, 0.5284], ["Ga", 0.0012, 0.8338, 0.5281], ["Ga", 0.0007, 0.3337, 0.5277], ["N", 0.0, 0.5, 0.5147], ["N", 0.1667, 0.8333, 0.5147], ["N", 0.0, 0.0, 0.5147], ["N", 0.1667, 0.3333, 0.5147], ["N", 0.3333, 0.6667, 0.5147], ["N", 0.3333, 0.1667, 0.5147], ["N", 0.5, 0.5, 0.5147], ["N", 0.6667, 0.8333, 0.5147], ["N", 0.5, 0.0, 0.5147], ["N", 0.6667, 0.3333, 0.5147], ["N", 0.8333, 0.6667, 0.5147], ["N", 0.8333, 0.1667, 0.5147], ["Ga", 0.0, 0.5, 0.4742], ["Ga", 0.1667, 0.8333, 0.4742], ["Ga", 0.0, 0.0, 0.4742], ["Ga", 0.1667, 0.3333, 0.4742], ["Ga", 0.3333, 0.6667, 0.4742], ["Ga", 0.3333, 0.1667, 0.4742], ["Ga", 0.5, 0.5, 0.4742], ["Ga", 0.6667, 0.8333, 0.4742], ["Ga", 0.5, 0.0, 0.4742], ["Ga", 0.6667, 0.3333, 0.4742], ["Ga", 0.8333, 0.6667, 0.4742], ["Ga", 0.8333, 0.1667, 0.4742], ["N", 0.1667, 0.6667, 0.4609], ["N", 0.3333, 1.0, 0.4609], ["N", 0.1667, 0.1667, 0.4609], ["N", 0.3333, 0.5, 0.4609], ["N", 0.5, 0.8333, 0.4609], ["N", 0.5, 0.3333, 0.4609], ["N", 0.6667, 0.6667, 0.4609], ["N", 0.8333, 1.0, 0.4609], ["N", 0.6667, 0.1667, 0.4609], ["N", 0.8333, 0.5, 0.4609], ["N", 0.0, 0.8333, 0.4609], ["N", 1.0, 0.3333, 0.4609], ["Ga", 0.1667, 0.6667, 0.4203], ["Ga", 0.3333, 1.0, 0.4203], ["Ga", 0.1667, 0.1667, 0.4203], ["Ga", 0.3333, 0.5, 0.4203], ["Ga", 0.5, 0.8333, 0.4203], ["Ga", 0.5, 0.3333, 0.4203], ["Ga", 0.6667, 0.6667, 0.4203], ["Ga", 0.8333, 1.0, 0.4203], ["Ga", 0.6667, 0.1667, 0.4203], ["Ga", 0.8333, 0.5, 0.4203], ["Ga", 0.0, 0.8333, 0.4203], ["Ga", 1.0, 0.3333, 0.4203], ["N", 0.0, 0.5, 0.407], ["N", 0.1667, 0.8333, 0.407], ["N", 0.0, 0.0, 0.407], ["N", 0.1667, 0.3333, 0.407], ["N", 0.3333, 0.6667, 0.407], ["N", 0.3333, 0.1667, 0.407], ["N", 0.5, 0.5, 0.407], ["N", 0.6667, 0.8333, 0.407], ["N", 0.5, 0.0, 0.407], ["N", 0.6667, 0.3333, 0.407], ["N", 0.8333, 0.6667, 0.407], ["N", 0.8333, 0.1667, 0.407], ["Ga", 0.0, 0.5, 0.3664], ["Ga", 0.1667, 0.8333, 0.3664], ["Ga", 0.0, 0.0, 0.3664], ["Ga", 0.1667, 0.3333, 0.3664], ["Ga", 0.3333, 0.6667, 0.3664], ["Ga", 0.3333, 0.1667, 0.3664], ["Ga", 0.5, 0.5, 0.3664], ["Ga", 0.6667, 0.8333, 0.3664], ["Ga", 0.5, 0.0, 0.3664], ["Ga", 0.6667, 0.3333, 0.3664], ["Ga", 0.8333, 0.6667, 0.3664], ["Ga", 0.8333, 0.1667, 0.3664], ["N", 0.1667, 0.6667, 0.3532], ["N", 0.3333, 1.0, 0.3532], ["N", 0.1667, 0.1667, 0.3532], ["N", 0.3333, 0.5, 0.3532], ["N", 0.5, 0.8333, 0.3532], ["N", 0.5, 0.3333, 0.3532], ["N", 0.6667, 0.6667, 0.3532], ["N", 0.8333, 1.0, 0.3532], ["N", 0.6667, 0.1667, 0.3532], ["N", 0.8333, 0.5, 0.3532], ["N", 0.0, 0.8333, 0.3532], ["N", 1.0, 0.3333, 0.3532], ["H", 0.3333, 1.0, 0.332], ["H", 0.1667, 0.1667, 0.332], ["H", 0.3333, 0.5, 0.332], ["H", 0.5, 0.8333, 0.332], ["H", 0.6667, 0.6667, 0.332], ["H", 0.6667, 0.1667, 0.332], ["H", 0.8333, 0.5, 0.332], ["H", 0.0, 0.8333, 0.332], ["H", 1.0, 0.3333, 0.332], ["Ga", 0.0023, 0.4967, 0.9985], ["Ga", 0.1648, 0.8297, 0.9992], ["Ga", 0.9967, 0.9977, 0.0007], ["Ga", 0.1667, 0.3297, 0.999], ["Ga", 0.3369, 0.6705, 0.9977], ["Ga", 0.3347, 0.1632, 0.9998], ["Ga", 0.5011, 0.4988, 0.0021], ["Ga", 0.6657, 0.8329, 0.9996], ["Ga", 0.502, 0.9986, 0.9992], ["Ga", 0.6683, 0.3317, 0.001], ["Ga", 0.8317, 0.6622, 0.0041], ["Ga", 0.8369, 0.1636, 0.9988], ["N", 0.1675, 0.6646, 0.0122], ["N", 0.3325, 0.9964, 0.0125], ["N", 0.1658, 0.1627, 0.013], ["N", 0.3329, 0.4994, 0.012], ["N", 0.5002, 0.8324, 0.0141], ["N", 0.5004, 0.3312, 0.0143], ["N", 0.6655, 0.6655, 0.0141], ["N", 0.8322, 0.997, 0.0138], ["N", 0.6709, 0.1662, 0.0125], ["N", 0.8377, 0.4981, 0.014], ["N", 0.9988, 0.832, 0.0138], ["N", 0.0025, 0.3313, 0.0128], ["Ga", 0.1671, 0.6662, 0.0528], ["Ga", 0.3335, 0.9994, 0.0532], ["Ga", 0.1667, 0.1664, 0.0535], ["Ga", 0.3326, 0.5005, 0.0531], ["Ga", 0.4997, 0.833, 0.0536], ["Ga", 0.5, 0.3327, 0.0542], ["Ga", 0.666, 0.6673, 0.0544], ["Ga", 0.8329, 0.9997, 0.0537], ["Ga", 0.6674, 0.1659, 0.0532], ["Ga", 0.8346, 0.4991, 0.0542], ["Ga", 0.0009, 0.8341, 0.0541], ["Ga", 0.0003, 0.333, 0.0532], ["N", 0.0, 0.5, 0.0671], ["N", 0.1667, 0.8333, 0.0671], ["N", 0.0, 0.0, 0.0671], ["N", 0.1667, 0.3333, 0.0671], ["N", 0.3333, 0.6667, 0.0671], ["N", 0.3333, 0.1667, 0.0671], ["N", 0.5, 0.5, 0.0671], ["N", 0.6667, 0.8333, 0.0671], ["N", 0.5, 0.0, 0.0671], ["N", 0.6667, 0.3333, 0.0671], ["N", 0.8333, 0.6667, 0.0671], ["N", 0.8333, 0.1667, 0.0671], ["Ga", 0.0, 0.5, 0.1077], ["Ga", 0.1667, 0.8333, 0.1077], ["Ga", 0.0, 0.0, 0.1077], ["Ga", 0.1667, 0.3333, 0.1077], ["Ga", 0.3333, 0.6667, 0.1077], ["Ga", 0.3333, 0.1667, 0.1077], ["Ga", 0.5, 0.5, 0.1077], ["Ga", 0.6667, 0.8333, 0.1077], ["Ga", 0.5, 0.0, 0.1077], ["Ga", 0.6667, 0.3333, 0.1077], ["Ga", 0.8333, 0.6667, 0.1077], ["Ga", 0.8333, 0.1667, 0.1077], ["N", 0.1667, 0.6667, 0.121], ["N", 0.3333, 1.0, 0.121], ["N", 0.1667, 0.1667, 0.121], ["N", 0.3333, 0.5, 0.121], ["N", 0.5, 0.8333, 0.121], ["N", 0.5, 0.3333, 0.121], ["N", 0.6667, 0.6667, 0.121], ["N", 0.8333, 1.0, 0.121], ["N", 0.6667, 0.1667, 0.121], ["N", 0.8333, 0.5, 0.121], ["N", 0.0, 0.8333, 0.121], ["N", 1.0, 0.3333, 0.121], ["Ga", 0.1667, 0.6667, 0.1616], ["Ga", 0.3333, 1.0, 0.1616], ["Ga", 0.1667, 0.1667, 0.1616], ["Ga", 0.3333, 0.5, 0.1616], ["Ga", 0.5, 0.8333, 0.1616], ["Ga", 0.5, 0.3333, 0.1616], ["Ga", 0.6667, 0.6667, 0.1616], ["Ga", 0.8333, 1.0, 0.1616], ["Ga", 0.6667, 0.1667, 0.1616], ["Ga", 0.8333, 0.5, 0.1616], ["Ga", 0.0, 0.8333, 0.1616], ["Ga", 1.0, 0.3333, 0.1616], ["N", 0.0, 0.5, 0.1749], ["N", 0.1667, 0.8333, 0.1749], ["N", 0.0, 0.0, 0.1749], ["N", 0.1667, 0.3333, 0.1749], ["N", 0.3333, 0.6667, 0.1749], ["N", 0.3333, 0.1667, 0.1749], ["N", 0.5, 0.5, 0.1749], ["N", 0.6667, 0.8333, 0.1749], ["N", 0.5, 0.0, 0.1749], ["N", 0.6667, 0.3333, 0.1749], ["N", 0.8333, 0.6667, 0.1749], ["N", 0.8333, 0.1667, 0.1749], ["Ga", 0.0, 0.5, 0.2154], ["Ga", 0.1667, 0.8333, 0.2154], ["Ga", 0.0, 0.0, 0.2154], ["Ga", 0.1667, 0.3333, 0.2154], ["Ga", 0.3333, 0.6667, 0.2154], ["Ga", 0.3333, 0.1667, 0.2154], ["Ga", 0.5, 0.5, 0.2154], ["Ga", 0.6667, 0.8333, 0.2154], ["Ga", 0.5, 0.0, 0.2154], ["Ga", 0.6667, 0.3333, 0.2154], ["Ga", 0.8333, 0.6667, 0.2154], ["Ga", 0.8333, 0.1667, 0.2154], ["N", 0.1667, 0.6667, 0.2287], ["N", 0.3333, 1.0, 0.2287], ["N", 0.1667, 0.1667, 0.2287], ["N", 0.3333, 0.5, 0.2287], ["N", 0.5, 0.8333, 0.2287], ["N", 0.5, 0.3333, 0.2287], ["N", 0.6667, 0.6667, 0.2287], ["N", 0.8333, 1.0, 0.2287], ["N", 0.6667, 0.1667, 0.2287], ["N", 0.8333, 0.5, 0.2287], ["N", 0.0, 0.8333, 0.2287], ["N", 1.0, 0.3333, 0.2287], ["H", 0.3333, 1.0, 0.2499], ["H", 0.1667, 0.1667, 0.2499], ["H", 0.3333, 0.5, 0.2499], ["H", 0.5, 0.8333, 0.2499], ["H", 0.6667, 0.6667, 0.2499], ["H", 0.6667, 0.1667, 0.2499], ["H", 0.8333, 0.5, 0.2499], ["H", 0.0, 0.8333, 0.2499], ["H", 1.0, 0.3333, 0.2499], ["O", 0.3141, 0.962, 0.8251], ["O", 0.3814, 0.1465, 0.8823], ["O", 0.8904, 0.6121, 0.8717], ["Ge", 0.9392, 0.7845, 0.8807], ["O", 0.9065, 0.4084, 0.706], ["O", 0.9958, 0.2722, 0.6649], ["O", 0.4205, 0.789, 0.8129], ["O", 0.0306, 0.005, 0.6215], ["O", 0.8819, 0.3324, 0.7618], ["O", 0.8567, 0.1262, 0.7957], ["O", 0.4508, 0.2595, 0.8233], ["O", 0.3605, 0.6973, 0.9602], ["Ge", 0.8419, 0.8139, 0.7986], ["O", 0.5533, 0.0597, 0.6187], ["O", 0.8266, 0.0069, 0.9096], ["O", 0.9665, 0.7986, 0.6688], ["O", 0.3846, 0.9121, 0.6639], ["O", 0.8165, 0.6595, 0.9641], ["Ge", 0.2397, 0.4444, 0.7405], ["O", 0.6632, 0.4857, 0.9135], ["O", 0.8352, 0.1397, 0.7168], ["Ge", 0.8795, 0.6936, 0.7455], ["O", 0.1397, 0.8181, 0.6223], ["O", 0.9481, 0.964, 0.8179], ["O", 0.9804, 0.1839, 0.8517], ["O", 0.4009, 0.6562, 0.6608], ["O", 0.4792, 0.462, 0.8639], ["Ge", 0.6755, 0.4964, 0.9492], ["Ge", 0.5396, 0.4887, 0.7503], ["Ge", 0.2791, 0.791, 0.8308], ["O", 0.8843, 0.3589, 0.8559], ["O", 0.9721, 0.6327, 0.768], ["O", 0.4734, 0.3241, 0.7659], ["O", 0.1789, 0.3038, 0.6216], ["Ge", 0.0538, 0.149, 0.6459], ["Ge", 0.9775, 0.8162, 0.9499], ["O", 0.4456, 0.0731, 0.7755], ["Ge", 0.9938, 0.8285, 0.6339], ["O", 0.6112, 0.8024, 0.6184], ["O", 0.0118, 0.483, 0.9611], ["Ge", 0.4576, 0.5214, 0.8962], ["O", 0.1123, 0.6656, 0.8195], ["O", 0.0994, 0.5886, 0.9064], ["Ge", 0.8386, 0.1101, 0.6817], ["O", 0.3451, 0.584, 0.9042], ["Ge", 0.9992, 0.4394, 0.927], ["O", 0.7081, 0.5771, 0.7621], ["O", 0.6636, 0.7732, 0.8016], ["Ge", 0.6626, 0.3694, 0.6527], ["O", 0.4114, 0.5394, 0.7537], ["Ge", 0.0553, 0.5738, 0.711], ["O", 0.8841, 0.1543, 0.9626], ["O", 0.1174, 0.098, 0.914], ["Ta", 0.6679, 0.8435, 0.8896], ["Ge", 0.4085, 0.2809, 0.8578], ["O", 0.774, 0.2932, 0.6512], ["Ge", 0.0344, 0.3581, 0.8445], ["O", 0.3772, 0.3609, 0.9141], ["Ge", 0.8726, 0.0599, 0.8282], ["O", 0.1204, 0.8117, 0.9619], ["O", 0.627, 0.1577, 0.8225], ["Ge", 0.9828, 0.2852, 0.7818], ["O", 0.3602, 0.1955, 0.6173], ["O", 0.4695, 0.3926, 0.663], ["O", 0.4589, 0.5072, 0.6194], ["Ge", 0.545, 0.6667, 0.6417], ["O", 0.3086, 0.7139, 0.6153], ["O", 0.6673, 0.0249, 0.6698], ["Ge", 0.5142, 0.8474, 0.9489], ["Ge", 0.9307, 0.3312, 0.6366], ["O", 0.6665, 0.7004, 0.6667], ["Ge", 0.2318, 0.6108, 0.8841], ["O", 0.8191, 0.8315, 0.8703], ["O", 0.6126, 0.6743, 0.9074], ["O", 0.6557, 0.833, 0.9621], ["O", 0.2203, 0.2025, 0.6637], ["O", 0.9771, 0.9693, 0.9612], ["Ge", 0.3474, 0.3228, 0.6351], ["O", 0.1083, 0.9099, 0.8717], ["O", 0.0241, 0.4868, 0.6193], ["Ge", 0.7742, 0.4617, 0.8905], ["O", 0.5449, 0.8741, 0.9126], ["Ge", 0.7979, 0.6797, 0.6824], ["O", 0.5301, 0.2046, 0.6673], ["O", 0.9105, 0.8451, 0.765], ["O", 0.9992, 0.691, 0.7181], ["O", 0.524, 0.4369, 0.7145], ["O", 0.8693, 0.6967, 0.8178], ["Ta", 0.2826, 0.7278, 0.6524], ["Ge", 0.4559, 0.1116, 0.8116], ["Ta", 0.368, 0.2917, 0.6972], ["O", 0.6851, 0.361, 0.9636], ["O", 0.8998, 0.1797, 0.6175], ["O", 0.3619, 0.1506, 0.7205], ["O", 0.5156, 0.9955, 0.9619], ["Ge", 0.1965, 0.085, 0.8835], ["O", 0.7867, 0.718, 0.7165], ["Ge", 0.484, 0.1915, 0.7487], ["O", 0.6537, 0.3563, 0.8641], ["Ta", 0.972, 0.1259, 0.9323], ["O", 0.8398, 0.7129, 0.6174], ["O", 0.2909, 0.7678, 0.8663], ["O", 0.7049, 0.9692, 0.8438], ["Ge", 0.8094, 0.2755, 0.7296], ["O", 0.1838, 0.5608, 0.7307], ["O", 0.0681, 0.3981, 0.809], ["O", 0.5324, 0.7329, 0.8606], ["Ge", 0.9488, 0.6092, 0.8035], ["O", 0.1192, 0.3026, 0.7603], ["O", 0.1315, 0.6229, 0.6768], ["Ge", 0.3432, 0.3217, 0.9487], ["O", 0.1876, 0.4801, 0.859], ["O", 0.9259, 0.771, 0.9167], ["Ge", 0.5459, 0.0627, 0.6542], ["O", 0.8315, 0.3805, 0.9131], ["O", 0.6325, 0.2241, 0.7294], ["Ge", 0.5734, 0.8069, 0.8276], ["O", 0.8143, 0.4342, 0.8078], ["O", 0.5111, 0.4817, 0.962], ["O", 0.2497, 0.3509, 0.7111], ["O", 0.1888, 0.3123, 0.9607], ["O", 0.3525, 0.1825, 0.9619], ["O", 0.0279, 0.3027, 0.9163], ["O", 0.7634, 0.5108, 0.674], ["Ge", 0.7373, 0.3254, 0.836], ["O", 0.922, 0.0231, 0.6688], ["O", 0.655, 0.4031, 0.6178], ["O", 0.2226, 0.2103, 0.8576]]}, "structure_after_r2scan": {"lattice_angstrom": [[9.567, 5.524, 0.0], [-9.567, 5.524, 0.0], [0.0, 0.0, 48.219]], "sites_fractional": [["Ga", 0.9999, 0.4993, 0.5814], ["Ga", 0.1672, 0.8325, 0.5828], ["Ga", 0.0016, 0.0009, 0.581], ["Ga", 0.165, 0.3319, 0.5812], ["Ga", 0.3314, 0.6712, 0.58], ["Ga", 0.3352, 0.1679, 0.5798], ["Ga", 0.4992, 0.501, 0.5804], ["Ga", 0.6608, 0.8284, 0.5824], ["Ga", 0.5048, 0.0051, 0.5835], ["Ga", 0.664, 0.3391, 0.5824], ["Ga", 0.8332, 0.6679, 0.5811], ["Ga", 0.8357, 0.1645, 0.581], ["N", 0.1622, 0.6667, 0.5678], ["N", 0.335, 0.999, 0.5695], ["N", 0.1655, 0.1669, 0.5679], ["N", 0.33, 0.5012, 0.5686], ["N", 0.5002, 0.838, 0.5682], ["N", 0.4993, 0.3366, 0.5668], ["N", 0.6648, 0.6655, 0.5682], ["N", 0.8308, 0.9948, 0.5693], ["N", 0.6716, 0.1737, 0.5694], ["N", 0.8348, 0.5022, 0.5686], ["N", 0.0032, 0.8365, 0.5682], ["N", 0.0016, 0.3333, 0.5679], ["Ga", 0.1654, 0.6668, 0.5278], ["Ga", 0.3336, 0.999, 0.5285], ["Ga", 0.1664, 0.1667, 0.5276], ["Ga", 0.3326, 0.5, 0.5279], ["Ga", 0.5004, 0.8348, 0.5281], ["Ga", 0.5005, 0.3342, 0.5273], ["Ga", 0.6665, 0.6666, 0.5279], ["Ga", 0.8328, 0.9988, 0.5282], ["Ga", 0.6671, 0.168, 0.5286], ["Ga", 0.8335, 0.5002, 0.5283], ["Ga", 0.001, 0.8338, 0.528], ["Ga", 0.0006, 0.3338, 0.5277], ["N", 0.0, 0.5, 0.5147], ["N", 0.1667, 0.8333, 0.5147], ["N", 0.0, 0.0, 0.5147], ["N", 0.1667, 0.3333, 0.5147], ["N", 0.3333, 0.6667, 0.5147], ["N", 0.3333, 0.1667, 0.5147], ["N", 0.5, 0.5, 0.5147], ["N", 0.6667, 0.8333, 0.5147], ["N", 0.5, 0.0, 0.5147], ["N", 0.6667, 0.3333, 0.5147], ["N", 0.8333, 0.6667, 0.5147], ["N", 0.8333, 0.1667, 0.5147], ["Ga", 0.0, 0.5, 0.4742], ["Ga", 0.1667, 0.8333, 0.4742], ["Ga", 0.0, 0.0, 0.4742], ["Ga", 0.1667, 0.3333, 0.4742], ["Ga", 0.3333, 0.6667, 0.4742], ["Ga", 0.3333, 0.1667, 0.4742], ["Ga", 0.5, 0.5, 0.4742], ["Ga", 0.6667, 0.8333, 0.4742], ["Ga", 0.5, 0.0, 0.4742], ["Ga", 0.6667, 0.3333, 0.4742], ["Ga", 0.8333, 0.6667, 0.4742], ["Ga", 0.8333, 0.1667, 0.4742], ["N", 0.1667, 0.6667, 0.4609], ["N", 0.3333, 1.0, 0.4609], ["N", 0.1667, 0.1667, 0.4609], ["N", 0.3333, 0.5, 0.4609], ["N", 0.5, 0.8333, 0.4609], ["N", 0.5, 0.3333, 0.4609], ["N", 0.6667, 0.6667, 0.4609], ["N", 0.8333, 1.0, 0.4609], ["N", 0.6667, 0.1667, 0.4609], ["N", 0.8333, 0.5, 0.4609], ["N", 0.0, 0.8333, 0.4609], ["N", 1.0, 0.3333, 0.4609], ["Ga", 0.1667, 0.6667, 0.4203], ["Ga", 0.3333, 1.0, 0.4203], ["Ga", 0.1667, 0.1667, 0.4203], ["Ga", 0.3333, 0.5, 0.4203], ["Ga", 0.5, 0.8333, 0.4203], ["Ga", 0.5, 0.3333, 0.4203], ["Ga", 0.6667, 0.6667, 0.4203], ["Ga", 0.8333, 1.0, 0.4203], ["Ga", 0.6667, 0.1667, 0.4203], ["Ga", 0.8333, 0.5, 0.4203], ["Ga", 0.0, 0.8333, 0.4203], ["Ga", 1.0, 0.3333, 0.4203], ["N", 0.0, 0.5, 0.407], ["N", 0.1667, 0.8333, 0.407], ["N", 0.0, 0.0, 0.407], ["N", 0.1667, 0.3333, 0.407], ["N", 0.3333, 0.6667, 0.407], ["N", 0.3333, 0.1667, 0.407], ["N", 0.5, 0.5, 0.407], ["N", 0.6667, 0.8333, 0.407], ["N", 0.5, 0.0, 0.407], ["N", 0.6667, 0.3333, 0.407], ["N", 0.8333, 0.6667, 0.407], ["N", 0.8333, 0.1667, 0.407], ["Ga", 0.0, 0.5, 0.3664], ["Ga", 0.1667, 0.8333, 0.3664], ["Ga", 0.0, 0.0, 0.3664], ["Ga", 0.1667, 0.3333, 0.3664], ["Ga", 0.3333, 0.6667, 0.3664], ["Ga", 0.3333, 0.1667, 0.3664], ["Ga", 0.5, 0.5, 0.3664], ["Ga", 0.6667, 0.8333, 0.3664], ["Ga", 0.5, 0.0, 0.3664], ["Ga", 0.6667, 0.3333, 0.3664], ["Ga", 0.8333, 0.6667, 0.3664], ["Ga", 0.8333, 0.1667, 0.3664], ["N", 0.1667, 0.6667, 0.3532], ["N", 0.3333, 1.0, 0.3532], ["N", 0.1667, 0.1667, 0.3532], ["N", 0.3333, 0.5, 0.3532], ["N", 0.5, 0.8333, 0.3532], ["N", 0.5, 0.3333, 0.3532], ["N", 0.6667, 0.6667, 0.3532], ["N", 0.8333, 1.0, 0.3532], ["N", 0.6667, 0.1667, 0.3532], ["N", 0.8333, 0.5, 0.3532], ["N", 0.0, 0.8333, 0.3532], ["N", 1.0, 0.3333, 0.3532], ["H", 0.3333, 1.0, 0.332], ["H", 0.1667, 0.1667, 0.332], ["H", 0.3333, 0.5, 0.332], ["H", 0.5, 0.8333, 0.332], ["H", 0.6667, 0.6667, 0.332], ["H", 0.6667, 0.1667, 0.332], ["H", 0.8333, 0.5, 0.332], ["H", 0.0, 0.8333, 0.332], ["H", 1.0, 0.3333, 0.332], ["Ga", 0.002, 0.4972, 0.9988], ["Ga", 0.1648, 0.8304, 0.9992], ["Ga", 0.997, 0.9984, 0.0013], ["Ga", 0.1667, 0.3302, 0.9996], ["Ga", 0.3366, 0.6706, 0.9984], ["Ga", 0.3346, 0.1639, 0.0003], ["Ga", 0.5012, 0.4992, 0.0023], ["Ga", 0.6655, 0.8334, 0.0002], ["Ga", 0.5015, 0.9993, 0.0], ["Ga", 0.6684, 0.3327, 0.0011], ["Ga", 0.832, 0.6628, 0.004], ["Ga", 0.8371, 0.1645, 0.9996], ["N", 0.1672, 0.6653, 0.0123], ["N", 0.3319, 0.9969, 0.0128], ["N", 0.1661, 0.1635, 0.0133], ["N", 0.3333, 0.4998, 0.0123], ["N", 0.5001, 0.8329, 0.0145], ["N", 0.5006, 0.3318, 0.0144], ["N", 0.6658, 0.6658, 0.0141], ["N", 0.8323, 0.9976, 0.0141], ["N", 0.671, 0.1673, 0.0127], ["N", 0.8377, 0.499, 0.0141], ["N", 0.9989, 0.8322, 0.0139], ["N", 0.003, 0.3326, 0.0132], ["Ga", 0.167, 0.6664, 0.053], ["Ga", 0.3332, 0.9993, 0.0534], ["Ga", 0.1667, 0.1665, 0.0537], ["Ga", 0.3327, 0.5005, 0.0533], ["Ga", 0.4997, 0.8331, 0.0539], ["Ga", 0.5, 0.3328, 0.0543], ["Ga", 0.6661, 0.6673, 0.0544], ["Ga", 0.8328, 0.9997, 0.054], ["Ga", 0.6675, 0.1663, 0.0534], ["Ga", 0.8346, 0.4993, 0.0542], ["Ga", 0.0008, 0.834, 0.0542], ["Ga", 0.0004, 0.3334, 0.0535], ["N", 0.0, 0.5, 0.0671], ["N", 0.1667, 0.8333, 0.0671], ["N", 0.0, 0.0, 0.0671], ["N", 0.1667, 0.3333, 0.0671], ["N", 0.3333, 0.6667, 0.0671], ["N", 0.3333, 0.1667, 0.0671], ["N", 0.5, 0.5, 0.0671], ["N", 0.6667, 0.8333, 0.0671], ["N", 0.5, 0.0, 0.0671], ["N", 0.6667, 0.3333, 0.0671], ["N", 0.8333, 0.6667, 0.0671], ["N", 0.8333, 0.1667, 0.0671], ["Ga", 0.0, 0.5, 0.1077], ["Ga", 0.1667, 0.8333, 0.1077], ["Ga", 0.0, 0.0, 0.1077], ["Ga", 0.1667, 0.3333, 0.1077], ["Ga", 0.3333, 0.6667, 0.1077], ["Ga", 0.3333, 0.1667, 0.1077], ["Ga", 0.5, 0.5, 0.1077], ["Ga", 0.6667, 0.8333, 0.1077], ["Ga", 0.5, 0.0, 0.1077], ["Ga", 0.6667, 0.3333, 0.1077], ["Ga", 0.8333, 0.6667, 0.1077], ["Ga", 0.8333, 0.1667, 0.1077], ["N", 0.1667, 0.6667, 0.121], ["N", 0.3333, 1.0, 0.121], ["N", 0.1667, 0.1667, 0.121], ["N", 0.3333, 0.5, 0.121], ["N", 0.5, 0.8333, 0.121], ["N", 0.5, 0.3333, 0.121], ["N", 0.6667, 0.6667, 0.121], ["N", 0.8333, 1.0, 0.121], ["N", 0.6667, 0.1667, 0.121], ["N", 0.8333, 0.5, 0.121], ["N", 0.0, 0.8333, 0.121], ["N", 1.0, 0.3333, 0.121], ["Ga", 0.1667, 0.6667, 0.1616], ["Ga", 0.3333, 1.0, 0.1616], ["Ga", 0.1667, 0.1667, 0.1616], ["Ga", 0.3333, 0.5, 0.1616], ["Ga", 0.5, 0.8333, 0.1616], ["Ga", 0.5, 0.3333, 0.1616], ["Ga", 0.6667, 0.6667, 0.1616], ["Ga", 0.8333, 1.0, 0.1616], ["Ga", 0.6667, 0.1667, 0.1616], ["Ga", 0.8333, 0.5, 0.1616], ["Ga", 0.0, 0.8333, 0.1616], ["Ga", 1.0, 0.3333, 0.1616], ["N", 0.0, 0.5, 0.1749], ["N", 0.1667, 0.8333, 0.1749], ["N", 0.0, 0.0, 0.1749], ["N", 0.1667, 0.3333, 0.1749], ["N", 0.3333, 0.6667, 0.1749], ["N", 0.3333, 0.1667, 0.1749], ["N", 0.5, 0.5, 0.1749], ["N", 0.6667, 0.8333, 0.1749], ["N", 0.5, 0.0, 0.1749], ["N", 0.6667, 0.3333, 0.1749], ["N", 0.8333, 0.6667, 0.1749], ["N", 0.8333, 0.1667, 0.1749], ["Ga", 0.0, 0.5, 0.2154], ["Ga", 0.1667, 0.8333, 0.2154], ["Ga", 0.0, 0.0, 0.2154], ["Ga", 0.1667, 0.3333, 0.2154], ["Ga", 0.3333, 0.6667, 0.2154], ["Ga", 0.3333, 0.1667, 0.2154], ["Ga", 0.5, 0.5, 0.2154], ["Ga", 0.6667, 0.8333, 0.2154], ["Ga", 0.5, 0.0, 0.2154], ["Ga", 0.6667, 0.3333, 0.2154], ["Ga", 0.8333, 0.6667, 0.2154], ["Ga", 0.8333, 0.1667, 0.2154], ["N", 0.1667, 0.6667, 0.2287], ["N", 0.3333, 1.0, 0.2287], ["N", 0.1667, 0.1667, 0.2287], ["N", 0.3333, 0.5, 0.2287], ["N", 0.5, 0.8333, 0.2287], ["N", 0.5, 0.3333, 0.2287], ["N", 0.6667, 0.6667, 0.2287], ["N", 0.8333, 1.0, 0.2287], ["N", 0.6667, 0.1667, 0.2287], ["N", 0.8333, 0.5, 0.2287], ["N", 0.0, 0.8333, 0.2287], ["N", 1.0, 0.3333, 0.2287], ["H", 0.3333, 1.0, 0.2499], ["H", 0.1667, 0.1667, 0.2499], ["H", 0.3333, 0.5, 0.2499], ["H", 0.5, 0.8333, 0.2499], ["H", 0.6667, 0.6667, 0.2499], ["H", 0.6667, 0.1667, 0.2499], ["H", 0.8333, 0.5, 0.2499], ["H", 0.0, 0.8333, 0.2499], ["H", 1.0, 0.3333, 0.2499], ["O", 0.3323, 0.9726, 0.8287], ["O", 0.3857, 0.1602, 0.8816], ["O", 0.899, 0.6242, 0.8729], ["Ge", 0.9416, 0.7959, 0.8806], ["O", 0.9063, 0.4047, 0.7034], ["O", 0.9906, 0.2755, 0.6646], ["O", 0.4169, 0.7783, 0.8136], ["O", 0.0295, 0.0073, 0.6214], ["O", 0.9362, 0.3796, 0.7571], ["O", 0.8965, 0.1542, 0.7862], ["O", 0.437, 0.264, 0.8227], ["O", 0.3588, 0.6956, 0.9609], ["Ge", 0.8361, 0.8043, 0.7978], ["O", 0.5471, 0.0485, 0.6198], ["O", 0.832, 0.0114, 0.9112], ["O", 0.9725, 0.8024, 0.6685], ["O", 0.3951, 0.9111, 0.6653], ["O", 0.8171, 0.6612, 0.964], ["Ge", 0.2759, 0.4559, 0.736], ["O", 0.6627, 0.4855, 0.9132], ["O", 0.8531, 0.1463, 0.7188], ["Ge", 0.8944, 0.6894, 0.7446], ["O", 0.1449, 0.826, 0.6216], ["O", 0.9439, 0.9638, 0.814], ["O", 0.9777, 0.1885, 0.8448], ["O", 0.4107, 0.6551, 0.6622], ["O", 0.4779, 0.4712, 0.864], ["Ge", 0.676, 0.4977, 0.949], ["Ge", 0.5657, 0.4858, 0.7454], ["Ge", 0.2904, 0.7989, 0.8324], ["O", 0.8907, 0.3686, 0.8551], ["O", 0.0075, 0.6672, 0.7695], ["O", 0.4772, 0.3258, 0.7634], ["O", 0.1769, 0.3063, 0.6212], ["Ge", 0.0546, 0.1533, 0.6452], ["Ge", 0.9783, 0.8201, 0.9499], ["O", 0.4339, 0.0707, 0.7769], ["Ge", 0.9978, 0.8317, 0.6334], ["O", 0.6181, 0.8048, 0.6192], ["O", 0.0028, 0.4815, 0.9614], ["Ge", 0.4564, 0.5231, 0.897], ["O", 0.1197, 0.6774, 0.8232], ["O", 0.1039, 0.5954, 0.9081], ["Ge", 0.847, 0.1145, 0.6835], ["O", 0.3506, 0.5932, 0.9043], ["Ge", 0.9976, 0.4428, 0.9272], ["O", 0.7316, 0.5448, 0.758], ["O", 0.6548, 0.7454, 0.8028], ["Ge", 0.6489, 0.3702, 0.6516], ["O", 0.4538, 0.5576, 0.7457], ["Ge", 0.0631, 0.5646, 0.7087], ["O", 0.8882, 0.158, 0.9636], ["O", 0.1267, 0.1056, 0.916], ["Ta", 0.6728, 0.8459, 0.8932], ["Ge", 0.4014, 0.29, 0.857], ["O", 0.749, 0.2772, 0.6489], ["Ge", 0.0387, 0.3667, 0.8427], ["O", 0.375, 0.3628, 0.9145], ["Ge", 0.88, 0.0751, 0.8187], ["O", 0.1203, 0.814, 0.9619], ["O", 0.6339, 0.1848, 0.8196], ["Ge", 0.0253, 0.3234, 0.7786], ["O", 0.3594, 0.1972, 0.6166], ["O", 0.4811, 0.3923, 0.6607], ["O", 0.4565, 0.5098, 0.6193], ["Ge", 0.5516, 0.667, 0.6419], ["O", 0.3054, 0.7011, 0.6163], ["O", 0.673, 0.0325, 0.6733], ["Ge", 0.5108, 0.8477, 0.9499], ["Ge", 0.9135, 0.3236, 0.6367], ["O", 0.6692, 0.6963, 0.6675], ["Ge", 0.2307, 0.6129, 0.8848], ["O", 0.8205, 0.841, 0.8701], ["O", 0.6124, 0.6725, 0.9091], ["O", 0.6534, 0.8337, 0.9628], ["O", 0.2253, 0.2076, 0.6623], ["O", 0.9793, 0.9727, 0.962], ["Ge", 0.3471, 0.3253, 0.6342], ["O", 0.1131, 0.9198, 0.8728], ["O", 0.003, 0.48, 0.6197], ["Ge", 0.778, 0.47, 0.8898], ["O", 0.546, 0.878, 0.9142], ["Ge", 0.8048, 0.6761, 0.6812], ["O", 0.5213, 0.201, 0.6685], ["O", 0.889, 0.8278, 0.7633], ["O", 0.0132, 0.6839, 0.7181], ["O", 0.5452, 0.4152, 0.711], ["O", 0.8756, 0.6999, 0.8184], ["Ta", 0.294, 0.7274, 0.6533], ["Ge", 0.457, 0.1227, 0.8121], ["Ta", 0.3844, 0.2726, 0.6948], ["O", 0.6835, 0.3621, 0.9638], ["O", 0.8942, 0.1756, 0.618], ["O", 0.3746, 0.1359, 0.72], ["O", 0.5102, 0.9944, 0.9628], ["Ge", 0.2006, 0.0943, 0.8846], ["O", 0.7938, 0.7061, 0.7157], ["Ge", 0.4887, 0.1864, 0.7493], ["O", 0.6622, 0.374, 0.8623], ["Ta", 0.9784, 0.1333, 0.9335], ["O", 0.8423, 0.7143, 0.6176], ["O", 0.2961, 0.7723, 0.868], ["O", 0.7047, 0.9954, 0.8278], ["Ge", 0.8252, 0.2832, 0.7303], ["O", 0.2055, 0.5578, 0.7244], ["O", 0.0871, 0.4237, 0.8083], ["O", 0.5597, 0.7818, 0.861], ["Ge", 0.9673, 0.6248, 0.8039], ["O", 0.1726, 0.3404, 0.7618], ["O", 0.1336, 0.6175, 0.6746], ["Ge", 0.3423, 0.321, 0.949], ["O", 0.1851, 0.4772, 0.8609], ["O", 0.92, 0.7828, 0.9168], ["Ge", 0.5543, 0.0669, 0.6552], ["O", 0.8326, 0.385, 0.9123], ["O", 0.648, 0.2182, 0.7347], ["Ge", 0.5825, 0.8173, 0.8252], ["O", 0.8366, 0.4474, 0.8061], ["O", 0.5105, 0.4815, 0.962], ["O", 0.2742, 0.3392, 0.7104], ["O", 0.1883, 0.3124, 0.9612], ["O", 0.3505, 0.1818, 0.9624], ["O", 0.0291, 0.3074, 0.917], ["O", 0.7739, 0.5111, 0.6707], ["Ge", 0.749, 0.3453, 0.8345], ["O", 0.932, 0.0305, 0.6699], ["O", 0.65, 0.4052, 0.6165], ["O", 0.2165, 0.2201, 0.8598]]}, "definitions": "The barrier for holes is the channel's valence edge less the insulator's, and that for electrons is the insulator's conduction edge less the channel's. By our own rule, the glass's valence edge passes over one filled level for every 20 anions, which in oxides usually puts it 0.2 to 0.7 eV under the highest, and with nitrogen can put it further. Its conduction edge passes over up to as many empty levels that are spread over fewer than ten atoms.", "run_times": ["r²SCAN and HSE06 on the channel's crystal (4 atoms): 11 s on 16 vCPUs (Intel Xeon).", "melt, quench and vibrations of the glass with PET-MAD, 6 runs (113 atoms): 2,566 to 3,112 s each on 4 vCPUs (AMD EPYC).", "r²SCAN relaxation of the glass in the DFT code, 6 runs (113 atoms): 136 to 574 s each on 16 vCPUs (AMD EPYC, Intel Xeon).", "levels of the glass in the DFT code, once with HSE06 and twice with dielectric-dependent PBE0, 6 runs (113 atoms): 417 to 1,131 s each on 16 vCPUs (AMD EPYC, Intel Xeon).", "melt and quench of the insulator on the channel with PET-MAD, 10 runs (296 atoms): 985 to 4,367 s each on 16 vCPUs (AMD EPYC, Intel Xeon).", "r²SCAN relaxation of the stack in the DFT code, 10 runs (386 atoms): 603 to 1,067 s each on 16 vCPUs (Intel Xeon)."]}